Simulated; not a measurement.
{"formula": "Sc2In4O9", "space_group": "P-3c1", "property": "point defect", "of": {"defect": "interstitial In"}, "method": {"name": "r²SCAN supercell at one k-point, searched from several starting structures in PBEsol, relaxed in VASP, given its energies by single points in our DFT code, corrected for its size, and set against HSE06's band edges", "program": "VASP 6.6.1 for the supercells' structures, with our DFT code for their energies, our DFT code for the band edges and the permittivity, and pydefect 0.10.1 for the correction", "known_error": "This sort of defect wasn't checked systematically, but donors' levels deeper than 0.1 eV were 0.4 eV from measured ones on average, and anion vacancies' 0.6 eV; formation energies were 0.5 eV off for Schottky and Frenkel pairs, nearly all in halides, and a like calculation of neutral oxygen vacancies was 0.8 eV off. All those tests but the oxygen vacancies' had VASP's energies for the supercells, and not our DFT code's. The cells weren't relaxed again in our DFT code, which would usually change the energies only slightly."}, "notes": ["Charges from +3 to +1 were calculated, in a supercell of 120 atoms whose images lie 10.9 Å apart. There, at one mean-value k-point, away from Γ, VASP relaxed eight defect structures with PBEsol, and then, with r²SCAN, the best at each charge that the defect held. A relaxation stops, often at its first step in the second functional, once it is predicted to gain under 4 meV more in the first or 8 meV in the second, and that gain is counted. One that runs out of steps may have up to 50 meV left. The size correction (after Kumagai and Oba) uses a static permittivity of 13.3 to 15.8 by axis.", "The remaining notes are on the crystal's structure and ground state.", "The gap in r²SCAN is typically 20 to 30% too narrow, by our tests."], "caution": "Some of these results are doubtful; see the notes after them.", "values": {"host_band_gap_eV": 4.01, "stable_charges": [3, 2], "further_charges_may_be_stable": true, "transition_levels": [{"charges": "+3/+2", "above_valence_band_eV": null, "below_conduction_band_eV": null}], "formation_energy_with_fermi_level_at_valence_band_top_eV": {"+3": -5.68, "+2": null}, "formation_energy_with_fermi_level_in_mid_gap_eV": 0.33, "growth_for_these_energies": {"favours_the_defect": "most", "chemical_potentials_from_elements_at_0_K_eV": {"In": -0.03}, "in_equilibrium_with": ["the phases into which the crystal would decompose, in its place", "solid In₂O₃ from the Materials Project", "solid InO from Alexandria"]}, "opposite_growth": {"chemical_potentials_from_elements_at_0_K_eV": {"In": -2.98}, "in_equilibrium_with": ["the phases into which the crystal would decompose, in its place", "O₂ gas at 1000 K and 1 bar", "solid In₂O₃ from the Materials Project"], "adds_to_formation_energy_eV": 2.95}}, "structure": {"cell": {"a": 5.441, "c": 14.524}, "sites": [["Sc", "4c", 0, 0, 0.1448], ["In", "4d", "1/3", "2/3", 0.0233], ["In", "4d", "1/3", "2/3", 0.3096], ["O", "6f", 0.2903, 0, 0.25], ["O", "12g", 0.0359, 0.3604, 0.9161]], "relaxed_in": "r²SCAN", "starting_structure": "a calculated one from the Alexandria database"}, "ground_state": {"method": "r²SCAN", "program": "our DFT code", "energy_above_hull_meV_per_atom": 41, "magnetic_order": "none"}, "notes_on_the_results": {"notes": ["Aligned by the mean electrostatic potential, HSE06's valence-band top lies 0.71 eV below r²SCAN's, and its conduction-band bottom 0.23 eV above r²SCAN's, whose gap is 3.07 eV with the supercell's settings. Unless it is said below, a deep level stays put while those edges move, so its depth changes by that edge's shift.", "The formation energies and levels are from single points in our DFT code with r²SCAN, at the same k-point, on the structures that VASP relaxed: the perfect cell's and the defect's at charges of +3, +2 and +1. The elements' energies are our DFT code's too, as the chemical potentials are. The structures, the spins, the orbitals that decide which states count, the trapped electron's binding and the band masses are VASP's. So are r²SCAN's own gap and band edges above.", "The level (+3/+2) isn't settled: at a charge of +2, the search for a trapped electron found only one that has at most a quarter of its orbital on any one atom, and whose depth this method can't give. It isn't known whether the defect can turn negative.", "At a charge of +3, it has 6 O at 2.14 Å.", "At a charge of +1 it or the atoms near it can rearrange, but the best such structure that was found misses being stable by 0.58 eV where it comes nearest: it has 6 O at 2.21 Å and 2 In at 2.61 to 2.64 Å.", "These energies put the crystal 41 meV per atom above its competing phases of other formulas, so it is taken as level with them, which narrows the chemical potentials' range or fixes them. From its element at 0 K, whatever else that would form, it costs 0.03 eV less.", "These further numbers aren't settled. A state at a charge of +2 isn't counted, since a carrier might trap itself more deeply. If it is counted, then by r²SCAN's own states, at +3, +2 and +1, (+3/+2) lies 0.17 eV below the conduction-band bottom, and (+2/+1) lies 0.47 eV inside the conduction band. A carrier in a wide orbital is counted from its band edge there, and moves with it from r²SCAN to HSE06. The energy of an electron in a wide orbital depends on the cell. At its one k-point, the perfect crystal's lowest empty level lies 0.55 eV above the conduction-band bottom. At a charge of +2 the search for a trapped electron found one that is bound by 0.11 eV, but only 21% of it lies on its leading atom. The distortion that traps the electron costs 1.38 eV, so that its light would peak at 2.52 eV.", "Whether a charge more negative than +2 is stable isn't known, since that turns on an energy that this method can't give.", "These numbers aren't settled, and are only for information. With the Fermi level at the valence-band top, the formation energy came out at −1.87 eV or less at a charge of +2, 2.05 eV or less at +1 and 6.04 eV or less at 0. A bound isn't a run's energy, but that of the next charge with a weakly bound carrier added.", "O₂ is taken as no richer than at 1000 K and 1 bar, and all else is at 0 K. With the Fermi level less than 1.89 eV above the valence-band top its energy is below zero, so it would form until it had pushed the Fermi level back.", "The size correction reaches 1.6 eV, so the energy at a charge of +3 is less sure. Only its likeliest places were calculated, so a lower one may have been missed. Only the nearest neighbours are listed, so longer bonds may be left out. HSE06 often makes so wide a gap too narrow, by a few tenths of an eV or, in the widest, by over 2 eV, so levels may lie further from one edge or both than is given, and one just inside the true gap may be missed. The edges' error also passes into the formation energies of charged states, and of those with a shallow or localised carrier."]}, "run_times": {"this_property": ["Our DFT code, r²SCAN single point, 5 runs: from 14 s (30 atoms, 36 k-points) to 2.0 min (121 atoms, 1 k-point, spin-polarised, charged cell) on 4 vCPUs (Intel Xeon), summing to 5.7 min.", "Our DFT code, HSE06 single point with band energies (30 atoms, 36 k-points, bands at 2 k-points): 3.5 min on 16 vCPUs (Intel Xeon).", "Our DFT code, r²SCAN single point with band energies (30 atoms, 54 k-points, bands at 4 k-points): 11 s on 4 vCPUs (Intel Xeon 6975P-C).", "Our DFT code, r²SCAN DFPT Γ-point phonons, permittivity and Born charges with their ground state (30 atoms, 36 k-points, further k-points of its own for the field's response): 2.0 min on 16 vCPUs (Intel Xeon).", "pydefect, finite-size charge corrections, 15 runs: 2 to 4 s each on 4 vCPUs (AMD EPYC), summing to 39 s.", "Its runs, timed or not, include those on the perfect crystal, and any on an element, but not those behind its hull of competing phases."]}}